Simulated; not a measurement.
{"formula": "Ba2SrGa2Sn2", "space_group": "Immm", "property": "electric field gradients and quadrupole couplings", "method": {"name": "r²SCAN", "program": "dft", "known_error": "In our tests on 74 crystals, 83 quadrupole couplings of various elements lay typically 10% from the measured ones, and within 25% four times in five, though small ones can be far off."}, "notes": ["The gradients are for atoms at rest. Vzz is the tensor's principal value of largest size. A coupling is the size of eQVzz/h, for the isotope's tabulated quadrupole moment Q (Stone, IAEA, INDC(NDS)-0833, 2021).", "Spin–orbit coupling is left out, which can move the gradients at and beside Sn. In our tests it moved some heavy elements' by next to nothing, and Bi's in Bi₂Se₃ by over half."], "caution": "Some of these results are doubtful; see the notes after them.", "structure": {"cell": {"a": 4.558, "b": 5.09, "c": 20.394}, "sites": [["Ba", "4i", 0, 0, 0.1801], ["Sr", "2b", 0, 0.5, 0.5], ["Ga", "4j", 0.5, 0, 0.4412], ["Sn", "4i", 0, 0, 0.3673]], "relaxed_in": "r²SCAN", "starting_structure": "a calculated one from the Open Quantum Materials Database"}, "values": {"sites": {"Ba": {"Vzz_1e21_V_per_m2": 2.42, "asymmetry": 0.86, "isotope": "137Ba", "quadrupole_coupling_size_MHz": 13.8, "highest_NQR_line_MHz": 7.71}, "Sr": {"Vzz_1e21_V_per_m2": 0.61, "asymmetry": 0.81, "isotope": "87Sr", "quadrupole_coupling_size_MHz": 4.5, "highest_NQR_line_MHz": 0.709}, "Ga": {"Vzz_1e21_V_per_m2": -4.88, "asymmetry": 0.28, "Vzz_axis": "along c (towards a neighbouring Ga)", "isotope": "69Ga", "quadrupole_coupling_size_MHz": 20.2, "highest_NQR_line_MHz": 10.2}, "Sn": {"Vzz_1e21_V_per_m2": -10.4, "asymmetry": 0.76}}}, "ground_state": {"method": "r²SCAN", "program": "dft", "energy_above_hull_meV_per_atom": 26, "magnetic_order": "none"}, "notes_on_the_results": {"notes": ["By Löwdin's projections, Ga's p orbital along the axis of Vzz holds 0.77 electrons, and the two across it 0.76 each on average. These counts move charge from anions to cations, so they compare only between sites with like neighbours, and to about 0.03 electron. In our tests an imbalance of under 0.2 electron followed the gradient poorly.", "At Ba, Sr and Sn, a coarser mesh of k-points may change the gradient by up to a quarter, or by 0.04 × 10²¹ V/m² where it is small.", "Where the asymmetry is near 1, Vzz's sign and axis say little."]}, "run_times": {"this_property": ["r²SCAN single point with electric field gradients, 2 runs (7 atoms): 11 s (784 k-points) and 21 s (1,728 k-points) on 16 vCPUs (AMD EPYC).", "r²SCAN single point (7 atoms, 384 k-points): 27 s on 4 vCPUs (AMD EPYC).", "Together these used 10 vCPU-minutes."]}}